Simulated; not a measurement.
{"formula": "NaLiY2Cl8", "space_group": "Cmmm", "property": "Bader charges", "method": {"name": "r²SCAN+rVV10, with Bader's analysis of the density", "program": "our DFT code", "known_error": "In our tests on over 100 crystals, our DFT code's and VASP's mean charges of an element differed by 0.01 e in the median, and by about 0.3 e at most, in perchlorates, where our DFT code's match a calculation with all the electrons."}, "notes": ["A Bader charge is not an oxidation state: in a salt it's usually smaller, and in an alloy it also counts how the atoms share the space.", "Our own script averages the atoms' charges, and gives any maximum of the density on a bond between two like atoms of a non-metal or metalloid to those atoms.", "The remaining notes are on the crystal's structure and ground state.", "The gap of a halide in r²SCAN+rVV10 is typically 25 to 35% too narrow, by our tests."], "structure": {"cell": {"a": 8.591, "b": 9.021, "c": 8.028}, "sites": [["Na", "2a", 0, 0, 0], ["Li", "2d", 0, 0, 0.5], ["Y", "4l", 0, 0.5, 0.254], ["Cl", "4i", 0, 0.3079, 0], ["Cl", "4j", 0, 0.3012, 0.5], ["Cl", "8o", 0.199, 0, 0.265]], "relaxed_in": "r²SCAN+rVV10", "starting_structure": "a calculated one from the Alexandria database"}, "values": {"mean_charges_e": {"Na": 0.88, "Li": 0.92, "Y": 2.19, "Cl": -0.77}, "mean_basin_volumes_Å3": {"Na": 9.0, "Li": 3.9, "Y": 14.0, "Cl": 33.8}}, "ground_state": {"method": "r²SCAN+rVV10", "program": "our DFT code", "energy_above_hull_meV_per_atom": 30, "magnetic_order": "none"}, "run_times": {"this_property": ["Our DFT code, r²SCAN+rVV10 single point with Bader charges (12 atoms, 128 k-points): 35 s on 4 vCPUs (Intel Xeon)."]}}